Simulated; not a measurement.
{"formula": "Na3Ag5Br8", "space_group": "R-3m", "property": "refractive index and optical absorption", "method": {"name": "r²SCAN+rVV10 by independent particles, moved to HSE06's gap, without excitons, local fields, phonons or spin–orbit coupling", "program": "dft", "known_error": "In our tests on 54 crystals with direct gaps over 1.2 eV, it missed the refractive index measured below the gap by 3% on average, while Abbe numbers were about a quarter too high, and absorption near the edge was often only half the measured."}, "notes": ["The onsets share the error of HSE06's gap. In our tests on 80 compounds of Cu or Ag, HSE06 missed the measured gap by 0.35 eV on average, and was usually too narrow.", "The remaining notes are on the crystal's structure and ground state.", "r²SCAN+rVV10 puts Cu's and Ag's filled d levels too high, so such a compound's gap is typically 1 to 2 eV too narrow, and can close."], "values": {"refractive_index_at_long_wavelengths": 2.0, "electronic_permittivity": 4.02, "refractive_index_at_589_nm": 2.06, "birefringence_at_long_wavelengths": 0.008, "birefringence_at_589_nm": 0.009, "abbe_number": null, "onset_of_direct_absorption_at_1_per_μm_eV": 4.23, "onset_above_band_gap_eV": 1.72, "onset_of_direct_absorption_at_10_per_μm_eV": 4.63, "direct_absorption_at_589_nm_per_μm": 0, "efficiency_of_an_ideal_solar_cell_0.5_μm_thick_by_direct_absorption_percent": 0.3}, "structure": {"cell": {"a": 8.222, "c": 19.924}, "sites": [["Na", "9d", 0.5, 0, 0.5], ["Ag", "3a", 0, 0, 0], ["Ag", "3b", 0, 0, 0.5], ["Ag", "9e", 0.5, 0, 0], ["Br", "6c", 0, 0, 0.2517], ["Br", "18h", 0.1652, 0.8348, 0.5849]], "relaxed_in": "r²SCAN+rVV10", "starting_structure": "a calculated one from the Alexandria database"}, "ground_state": {"method": "r²SCAN+rVV10", "program": "dft", "energy_above_hull_meV_per_atom": 13, "magnetic_order": "none"}, "notes_on_the_results": {"notes": ["Every transition is moved up by 0.79 eV, which makes the least direct gap 2.52 eV, as in HSE06. That is also its band gap.", "The transition across r²SCAN+rVV10's least direct gap, at Γ, is forbidden or nearly so: its Kane energy 2|p|²/m is under 0.01 eV. The first transition at that point whose mean Kane energy is 1 eV or more lies 1.77 eV higher.", "Direct absorption that is under 1 per μm, but can still matter in a thick piece, begins at the least direct gap of 2.52 eV.", "The polarisations' onsets lie close together: their spread, from where one reaches 1 per μm to where all do, is 0.06 eV.", "Up to 10 eV, the mean ε₂, smoothed by 0.1 eV, has peaks of 3.9 at 5.8 eV, 5.4 at 7.1 eV and 4.7 at 9.0 eV.", "The mean index rises by 0.0440 from 656 to 486 nm, for an Abbe number of 24.1, which doesn't count, since the crystal absorbs at or near those wavelengths.", "Sunlight (AM1.5G) offers 6.0 mA/cm² above the band gap of 2.52 eV, of which a film 500 nm thick on a mirror, with no reflection at its front, absorbs 0.2. With only the radiative loss of a perfect absorber with that gap, a film's efficiency would be 0.3%."]}, "run_times": {"this_property": ["HSE06 single point with band energies (16 atoms, 3×3×3 k-mesh, bands at 1 k-point): 23 s on 16 vCPUs (AMD EPYC).", "r²SCAN+rVV10 single point with independent-particle optics (16 atoms, 50 k-points, 161 bands, k·p interpolation between the k-points): 45 s on 4 vCPUs (AMD EPYC).", "r²SCAN+rVV10 single point with independent-particle optics (16 atoms, 50 k-points, 1 k-point for the optics, 28 empty bands): 21 s on 4 vCPUs (AMD EPYC).", "Together these used 11 vCPU-minutes."]}}